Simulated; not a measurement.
{"material": "amorphous Al₇₈Hf₂₂ oxide", "nominal_atomic_percent": {"Al": 29.89, "Hf": 8.43, "O": 61.69}, "how_its_cells_were_made": "The learned potential PET-MAD-S 1.6 cooled 6 melts of about 100 atoms (starting temperature 3700 to 4200 K) at 81 to 93 K/ps, with its pressure corrected to DFT's, to 45% of their starting temperature, and then to 300 K in a few ps. VASP, in r²SCAN+rVV10 without spin, then relaxed each glass's atoms and volume at 0 K. Springs kept the hot anions from pairing. So fast a quench leaves more disorder than a real glass has, and the composition may really crystallise or unmix.", "cell": "Number 5 of 6. One cell's values scatter about the glass's.", "atoms_in_the_cell": {"Al": 30, "Hf": 8, "O": 61}, "structure": {"method": "A learned potential's quench, last relaxed in r²SCAN+rVV10 by our DFT code.", "cubic_cell_side_angstrom": 10.389, "positions_angstrom": {"Al": [[5.85, 4.12, 9.11], [0.23, 3.44, 3.77], [3.62, 6.58, 2.73], [1.04, 5.62, 9.78], [7.48, 8.71, 0.24], [0.81, 0.26, 7.63], [4.5, 7.37, 5.27], [6.51, 5.35, 3.56], [9.49, 6.73, 4.41], [5.12, 1.63, 7.83], [0.98, 0.52, 4.84], [7.65, 9.38, 4.8], [2.42, 3.32, 8.45], [0.27, 7.47, 7.37], [0.51, 5.73, 2.33], [0.04, 2.73, 6.65], [9.98, 9.1, 2.55], [3.17, 2.24, 3.58], [3.06, 0.76, 9.85], [5.76, 4.72, 6.42], [1.86, 8.41, 5.02], [7.85, 3.0, 5.18], [3.33, 6.34, 7.92], [2.05, 3.24, 1.05], [8.28, 6.7, 1.65], [4.99, 3.87, 1.53], [8.57, 4.91, 7.95], [8.93, 4.09, 0.11], [5.44, 0.66, 4.9], [10.31, 1.25, 0.22]], "Hf": [[7.4, 7.64, 7.09], [8.35, 1.29, 2.43], [4.63, 9.61, 2.45], [2.56, 4.82, 5.37], [8.27, 0.03, 8.3], [5.95, 0.89, 0.1], [3.73, 9.36, 7.49], [4.91, 7.07, 0.13]], "O": [[0.9, 9.47, 3.85], [2.31, 5.83, 3.62], [5.51, 8.16, 6.49], [5.1, 6.42, 3.82], [3.45, 8.31, 4.09], [1.49, 6.72, 8.46], [1.29, 2.23, 7.73], [10.06, 0.27, 1.64], [3.5, 3.03, 2.03], [4.0, 7.81, 8.83], [8.82, 8.34, 1.28], [5.84, 9.11, 0.81], [4.38, 5.75, 6.17], [3.78, 7.95, 1.61], [7.61, 9.81, 6.51], [6.76, 1.38, 8.53], [8.67, 9.99, 3.53], [10.22, 1.05, 6.09], [2.96, 7.65, 6.46], [8.29, 7.77, 5.27], [10.27, 7.38, 2.95], [2.2, 10.13, 8.68], [6.91, 5.66, 7.35], [6.0, 9.52, 4.11], [4.67, 0.6, 6.47], [7.8, 6.45, 3.28], [4.73, 0.04, 8.98], [7.53, 8.57, 8.85], [10.03, 4.59, 9.15], [3.97, 0.48, 0.98], [4.7, 5.48, 9.11], [2.13, 4.18, 9.96], [7.59, 4.3, 9.37], [5.53, 3.0, 0.08], [8.81, 3.49, 6.71], [6.79, 4.41, 5.05], [1.36, 6.32, 0.92], [1.99, 10.0, 6.1], [9.18, 6.53, 7.55], [9.97, 0.91, 8.93], [9.28, 5.36, 1.23], [6.86, 1.62, 4.96], [9.12, 2.48, 0.8], [0.9, 3.87, 2.18], [6.41, 4.05, 2.45], [4.09, 0.79, 3.76], [1.65, 1.67, 0.28], [3.67, 2.16, 8.82], [1.44, 1.88, 3.82], [0.57, 7.24, 5.59], [5.52, 3.37, 7.49], [4.35, 5.53, 1.4], [9.03, 2.61, 3.86], [2.58, 4.71, 7.42], [6.43, 1.05, 2.07], [10.02, 5.13, 3.9], [6.9, 6.87, 0.48], [0.9, 3.7, 5.47], [7.85, 0.1, 0.02], [10.15, 9.14, 7.67], [3.68, 3.38, 4.8]]}}, "density": {"method": "The volume that VASP's r²SCAN+rVV10 gave after the learned potential's quench.", "known_error": "It was 4% from the measured density (root mean square) in 45 oxide glasses and dense films.", "g_per_cm3": 4.76}, "thermal_conductivity": {"method": "Calculated by the harmonic theory of Allen and Feldman, in r²SCAN+rVV10 without spin, by our plane-wave PAW DFT code. That relaxed the cell's atoms again at its volume, to 0.003 eV/Å, and found its force constants by perturbation theory, at 500 eV and Γ. They were interpolated to 4×4×4 wavevectors, with the long-ranged forces of the Born charges. A mode's diffusivity sums its couplings to the others by the heat flux, and we gave that sum's delta function a Gaussian's standard deviation of 1.4 meV, which is four spacings of the lower half of the modes. The modes have Bose–Einstein statistics, and the structure is frozen at every temperature. Anharmonicity, the long free paths of sound waves, any electrons' heat and a film's interfaces are left out.", "known_error": "It usually reads low, and it failed its check on films. For about 55 bulk oxide glasses at room temperature, it gave a median 0.8 of the measured value, and 0.65 to 1.1 for eight in ten. About a quarter of those were measured as diffusivities, which we multiplied by our own heat capacities. For 19 oxide and nitride films the median was 0.8 too, but that range was 0.5 to 1.6, and it predicted the changes between one laboratory's films no better than assuming none. In–Zn and In–Ga–Zn oxides read 0.45 to 0.75, and no oxide of Hf or Zr could be checked. Other temperatures are nearly unchecked, and the cold values can be much lower still, as Si₃N₄'s was at 100 K.", "at_300_k_w_per_m_k": 1.1, "along_x_y_and_z_at_300_k_w_per_m_k": [1.06, 1.13, 1.11], "by_temperature_w_per_m_k": {"100 K": 0.417, "150 K": 0.659, "200 K": 0.85, "250 K": 0.994, "300 K": 1.1, "400 K": 1.24, "500 K": 1.32, "600 K": 1.37}}, "dielectric_response": {"method": "Perturbation theory in r²SCAN+rVV10 by our DFT code, on a shifted 2×2×2 mesh, with the ions' part from the harmonic modes at Γ. One soft mode can dominate that part in a cell.", "known_error": "These weren't themselves checked against measurements. In 356 oxide cells both constants were a median 2% above those of a method in VASP, whose static constant erred by about 25% against measured oxides. That one was 1.6 to 1.8 times too high for five of nine films with much La or Zr, and only 0.4 to 0.6 of the four highest measured constants, those of Nb₂O₅, SrTa₂O₆, LaLuO₃ and a bismuth borate.", "electronic_dielectric_constant": 3.14, "static_dielectric_constant": 11.1, "mean_born_charges_e": {"Al": 2.82, "Hf": 4.51, "O": -1.98}}, "run_times": ["r²SCAN+rVV10 relaxation, perturbation theory with a field and Allen–Feldman sums in our DFT code (99 atoms): 432 s on 16 vCPUs (AMD EPYC)."]}